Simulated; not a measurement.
{"formula": "C12H14CuF3O2", "space_group": "P-1", "property": "effective masses", "method": {"name": "r²SCAN+rVV10 without spin–orbit coupling or phonons, as the bare bands' conductivity masses, averaged over each edge's carriers at 300 K", "program": "The DFT code and BoltzTraP2 26.3.1"}, "notes": ["A carrier's mass is the harmonic mean over directions.", "The distance to the next band is the least at one k-point, among the states within 0.1 eV of the edge.", "A density-of-states mass gives the effective density of states at 300 K, and can lie under the conductivity mass where a band isn't parabolic.", "Values are capped at 50 mₑ. A heavier mass is only rough, and the interpolation's noise can make it far too light.", "Coordinates of k are in the reciprocal axes of the conventional cell.", "The remaining notes are on the crystal's structure and ground state.", "r²SCAN binds monovalent Cu in oxides too weakly against divalent Cu and the metal, by about 0.1 eV for each Cu atom in our test against measurement. So it makes Cu₂O unstable against CuO and Cu, though the real one is stable.", "r²SCAN+rVV10 puts Cu's and Ag's filled d levels too high, so such a compound's gap is typically 0.6 to 1.1 eV too narrow, and can close."], "values": {"electron_mass_mₑ": 6.2, "electron_masses_by_direction_mₑ": {"along a": 2.5, "at 17° from c": 12, "at 4° from the normal to the ac plane": "over 50"}, "electron_density_of_states_mass_mₑ": 5.7, "effective_density_of_conduction_states_at_300_K_per_cm3": 3.4e+20, "conduction_bottom_at": "zone-boundary point k = (0, 0, 0.5)", "distance_to_the_next_conduction_band_eV": 0.48, "hole_mass_mₑ": 11, "hole_masses_by_direction_mₑ": {"at 6° from [111]": 6.3, "at 5° from a": 15, "at 7° from [01−1]": 24}, "hole_density_of_states_mass_mₑ": 7.1, "effective_density_of_valence_states_at_300_K_per_cm3": 4.8e+20, "valence_top_at": "zone-boundary point k = (0, 0.5, −0.5)", "distance_to_the_next_valence_band_eV": 0.01}, "structure": {"cell": {"a": 6.559, "b": 10.511, "c": 10.425, "alpha": 102.95, "beta": 106.94, "gamma": 110.05}, "sites": [["Cu", "2i", 0.1017, 0.3318, 0.3563], ["H", "2i", 0.002, 0.5802, 0.9055], ["H", "2i", 0.1111, 0.0186, 0.3725], ["H", "2i", 0.1539, 0.6807, 0.1035], ["H", "2i", 0.1455, 0.1624, 0.8786], ["H", "2i", 0.1371, 0.9764, 0.6016], ["H", "2i", 0.2389, 0.2248, 0.7522], ["H", "2i", 0.1689, 0.0151, 0.0909], ["H", "2i", 0.2746, 0.4763, 0.8301], ["H", "2i", 0.3149, 0.9383, 0.1987], ["H", "2i", 0.3993, 0.1538, 0.8582], ["H", "2i", 0.4393, 0.0195, 0.0911], ["H", "2i", 0.4563, 0.7439, 0.6968], ["H", "2i", 0.4878, 0.3517, 0.1236], ["H", "2i", 0.4532, 0.5143, 0.1726], ["C", "2i", 0.0444, 0.8744, 0.7408], ["C", "2i", 0.0671, 0.8141, 0.8324], ["C", "2i", 0.0664, 0.9918, 0.6837], ["C", "2i", 0.0964, 0.6823, 0.9955], ["C", "2i", 0.1418, 0.8086, 0.9742], ["C", "2i", 0.2223, 0.1424, 0.8009], ["C", "2i", 0.2735, 0.9533, 0.0958], ["C", "2i", 0.2951, 0.6342, 0.4708], ["C", "2i", 0.3343, 0.5147, 0.6501], ["C", "2i", 0.3493, 0.7776, 0.445], ["C", "2i", 0.3677, 0.639, 0.6113], ["C", "2i", 0.4239, 0.5347, 0.8063], ["O", "2i", 0.1895, 0.5255, 0.3542], ["O", "2i", 0.2325, 0.3858, 0.5614], ["F", "2i", 0.1536, 0.7755, 0.3546], ["F", "2i", 0.4394, 0.8934, 0.566], ["F", "2i", 0.507, 0.8011, 0.3841]], "relaxed_in": "r²SCAN+rVV10", "starting_structure": "a measured one from the Crystallography Open Database"}, "ground_state": {"method": "r²SCAN+rVV10", "program": "dft", "energy_above_hull_meV_per_atom": 259, "magnetic_order": "none"}, "notes_on_the_results": {"notes": ["Electrons, whose edge lies at the zone-boundary point k = (0, 0, 0.5): 2.53 mₑ along a, 12.3 at 17° from c and 120 at 4° from the normal to the ac plane, with a harmonic mean of 6.18. Their density-of-states mass, with all bands and valleys, is 5.72 mₑ. At the edge's own wavevector, the next band lies 0.74 eV higher. Among the states within 0.1 eV of the edge, that vertical distance falls to about 0.48 eV.", "The remaining notes are on the crystal's structure and ground state.", "Its volume ends 9% smaller than in the measured structure from which it began. The calculation leaves out thermal and zero-point expansion."], "on_the_method": {"known_error": "We have no test on crystals of molecules or on bands as narrow as its electrons' and holes', whose masses depend strongly on the functional, and whose real carriers often hop as small polarons."}}, "run_times": {"this_property": ["r²SCAN+rVV10 single point with band energies, 5 runs (64 atoms, 18 k-points): from 13 s (bands at 52 k-points) to 84 s (bands at 320 k-points) on 16 vCPUs, summing to 3.7 min.", "BoltzTraP2, band interpolation and Boltzmann transport (64 atoms, 5 bands, 378 irreducible k-points): 5 s on 4 vCPUs (AMD EPYC).", "Together these used 60 vCPU-minutes."]}}